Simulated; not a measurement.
{"formula": "La4MgAg5", "space_group": "P4/mmm", "property": "relaxed structure and formation energy", "method": {"name": "r²SCAN", "program": "dft", "known_error": "On alloys and other crystals with few anions or none in our tests, it missed measured formation enthalpies by 0.05 eV per atom and volumes by 1.5% on average. Its competing phases and elements may have used any of our builds. Put on one zero, their energies agreed within 0.13 meV per atom in nine of ten, but about one magnetic run in fifty ended in another state."}, "notes": ["A learned potential took the relaxation's first steps, and DFT finished it. No distortion of lower symmetry was looked for, except any that an order of spins or orbitals brings, so the crystal may be unstable against one.", "The hull is built from a list of measured and predicted phases of these elements, in the same method. Most of those were relaxed by a learned potential and then loosely by DFT, which in a few left the potential's cell as it was.", "In our tests the cohesive energies of 22 transition metals missed by 0.4 eV per atom on average, and a compound carries its elements' errors in proportion.", "The states at the Fermi level are averaged over about 0.1 eV.", "A label such as La1 counts that element's sites, in the structure's order.", "The formation energy is relative to double hcp La, hcp Mg and fcc Ag.", "Our list of phases has no other structure of this formula, so none was compared."], "values": {"formation_energy_eV_per_atom": -0.217, "energy_above_hull_meV_per_atom": 60, "cohesive_energy_eV_per_atom": 3.4, "band_gap_eV": 0.0, "states_at_fermi_level_per_eV_per_atom": 0.87, "unenhanced_sommerfeld_coefficient_mJ_per_K2_per_mol_of_atoms": 2.05, "density_g_per_cm3": 7.18, "volume_Å3_per_atom": 25.89, "magnetic_order": "none", "dimensions_of_bonding": 3, "is_polar": false, "nearest_neighbours_Å": {"Ag–Ag": 2.94, "Mg–Ag": 3.0, "La–Ag": 3.28}, "neighbours": {"La1": "8 Ag (4 at 3.28 and 4 at 3.33 Å), 1 Mg at 3.53 Å and 5 La (4 at 3.69 and 1 at 3.98 Å)", "La2": "8 Ag at 3.28 Å and 6 La (4 at 3.69, 1 at 3.97 and 1 at 3.98 Å)", "Mg": "8 Ag at 3.00 Å and 2 La at 3.53 Å", "Ag1": "8 La at 3.28 Å and 4 Ag at 3.69 Å", "Ag2": "1 Ag at 2.94 Å, 4 Mg at 3.00 Å and 4 La at 3.33 Å", "Ag3": "8 La at 3.28 Å and 4 Ag at 3.69 Å"}, "shortest_distances_of_other_pairs_Å": {"Mg–Mg": 3.69}, "lowest_mixture_of_other_formulas": [{"formula": "LaAg", "space_group": "Pnma", "share_of_atoms": 0.4, "formation_energy_eV_per_atom": -0.268, "structure_is_by_analogy": true}, {"formula": "LaAg2", "space_group": "Imma", "share_of_atoms": 0.3, "formation_energy_eV_per_atom": -0.3, "structure_is_from": "the Materials Project"}, {"formula": "LaMgAg", "space_group": "P-62m", "share_of_atoms": 0.3, "formation_energy_eV_per_atom": -0.268, "structure_is_from": "the Materials Project"}], "energy_above_that_mixture_meV_per_atom": 60}, "structure": {"cell": {"a": 3.692, "c": 18.99}, "sites": [["La", "2g", 0, 0, 0.1858], ["La", "2g", 0, 0, 0.3954], ["Mg", "1a", 0, 0, 0], ["Ag", "1d", 0.5, 0.5, 0.5], ["Ag", "2h", 0.5, 0.5, 0.0773], ["Ag", "2h", 0.5, 0.5, 0.2906]], "relaxed_in": "r²SCAN", "before_relaxation": {"source": "a calculated one from the Alexandria database", "space_group": "P4/mmm", "cell": {"a": 3.681, "c": 19.269}, "sites": [["La", "2g", 0, 0, 0.1858], ["La", "2g", 0, 0, 0.3954], ["Mg", "1a", 0, 0, 0], ["Ag", "1d", 0.5, 0.5, 0.5], ["Ag", "2h", 0.5, 0.5, 0.0779], ["Ag", "2h", 0.5, 0.5, 0.2911]]}}, "notes_on_the_results": {"notes": ["No lower state came from starting with parallel or opposed spins. The first, coarse run had moments, which died in the relaxation."]}, "run_times": {"relaxation_and_ground_state": ["The learned potential PET-MAD, first guess at the structure, which DFT may not use (10 atoms): 14 s on 4 vCPUs (AMD EPYC).", "r²SCAN single point, 9 runs (10 atoms): from 13 s (128 k-points, light settings) to 2.1 min (128 k-points, spin-polarised, light settings) on 4 vCPUs (AMD EPYC), summing to 6.0 min.", "r²SCAN single point, 2 runs (20 atoms, 64 k-points, spin-polarised, light settings): 21 to 33 s each on 16 vCPUs (AMD EPYC).", "r²SCAN relaxation, 2 runs (10 atoms, 144 k-points, spin-polarised, 6 steps): 31 to 50 s each on 16 vCPUs (AMD EPYC).", "r²SCAN single point with band energies (10 atoms, 256 k-points, bands at 100 k-points): 11 s on 16 vCPUs (AMD EPYC).", "Together these used 64 vCPU-minutes."]}}